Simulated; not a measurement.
{"formula": "KLi2SbCl6", "space_group": "R-3", "property": "spin–orbit splittings at the band edges", "method": {"name": "r²SCAN with spin–orbit coupling", "program": "dft", "known_error": "In our tests on 11 semiconductors with no atom heavier than tellurium, r²SCAN's split-off energies were typically 5% under the measured ones (in Carrier and Wei, arXiv:cond-mat/0403409), while its gaps are usually too narrow, and its spin splittings have had only one test against measurement (Sakano et al., arXiv:1205.3005)."}, "notes": ["The bands, and so the gap, were made self-consistent with spin–orbit coupling, with no atom moved.", "The crystal has an inversion, which with time reversal keeps every level twofold, so no band's spins are split.", "Coordinates of k are in the reciprocal axes of the conventional cell.", "The remaining notes are on the crystal's structure and ground state.", "The gap of a halide in r²SCAN+rVV10 is typically 25 to 35% too narrow, by our tests.", "With spin–orbit coupling a gap in r²SCAN+rVV10 is usually too narrow, so it needn't be nearer the real one than the gap without."], "structure": {"cell": {"a": 6.508, "c": 22.186}, "sites": [["K", "3a", 0, 0, 0], ["Li", "6c", 0, 0, 0.1718], ["Sb", "3b", 0, 0, 0.5], ["Cl", "18f", -0.0007, 0.3425, 0.565]], "relaxed_in": "r²SCAN+rVV10", "starting_structure": "a calculated one from the Alexandria database"}, "values": {"r²SCAN_gap_without_the_coupling_eV": 3.64, "r²SCAN_gap_with_the_coupling_eV": 3.5, "valence_top_at": "near k = (0.16, 0.03, 1.4)", "conduction_bottom_at": "zone-boundary point k = (0, 0, 1.5)", "valence_spin_splitting_meV": 0, "valence_spin_splitting_coefficient_α_eV_Å": 0, "conduction_spin_splitting_meV": 0, "conduction_spin_splitting_coefficient_α_eV_Å": 0}, "ground_state": {"method": "r²SCAN+rVV10", "program": "dft", "energy_above_hull_meV_per_atom": 41, "magnetic_order": "none"}, "notes_on_the_results": {"notes": ["Without the coupling, the conduction edge at the zone-boundary point k = (0, 0, 1.5) has three levels within 593 meV. With it, the second pair of levels there lies 646 meV higher than the first, and the third 926 meV higher. The closest fit to one threefold level has a split-off energy of 570 meV. That doesn't count as a value, since levels so far apart may be unrelated, and fit by chance.", "Without the coupling, the valence edge isn't a threefold level that lies clear of the other bands, so it gets no split-off energy."]}, "run_times": {"this_property": ["r²SCAN single point, 2 runs (10 atoms): 7 s (36 k-points) and 15 s (196 k-points) on 4 vCPUs (Intel Xeon).", "r²SCAN single point with band energies, 2 runs (10 atoms, 36 k-points): 10 s (bands at 26 k-points) and 12 s (bands at 37 k-points) on 4 vCPUs (Intel Xeon).", "r²SCAN+SOC single point with band energies (10 atoms, 36 k-points, with a search for the band edges over many further k-points): 16 s on 16 vCPUs (Intel Xeon).", "Together these used 7.2 vCPU-minutes."]}}